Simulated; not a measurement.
{"formula": "Cs2Nb3O5Cl7", "space_group": "C2/c", "property": "spin–orbit splittings at the band edges", "method": {"name": "r²SCAN with spin–orbit coupling", "program": "dft", "known_error": "In our tests on 11 semiconductors with no atom heavier than tellurium, r²SCAN's split-off energies were typically 5% under the measured ones (in Carrier and Wei, arXiv:cond-mat/0403409), while its gaps are usually too narrow, and its spin splittings have had only one test against measurement (Sakano et al., arXiv:1205.3005)."}, "notes": ["The bands, and so the gap, were made self-consistent with spin–orbit coupling, with no atom moved.", "The crystal has an inversion, which with time reversal keeps every level twofold, so no band's spins are split.", "The remaining notes are on the crystal's structure and ground state.", "The gap in r²SCAN+rVV10 is typically 20 to 30% too narrow, by our tests."], "structure": {"cell": {"a": 17.177, "b": 8.874, "c": 11.096, "beta": 109.7}, "sites": [["Cs", "8f", 0.1996, 0.0468, 0.3545], ["Nb", "4e", 0, 0.4657, 0.25], ["Nb", "8f", 0.0028, 0.2128, 0.976], ["O", "4a", 0, 0, 0], ["O", "8f", 0.0008, 0.3981, 0.8764], ["O", "8f", 0.0007, 0.2868, 0.1247], ["Cl", "4e", 0, 0.9051, 0.25], ["Cl", "8f", 0.1467, 0.2102, 0.616], ["Cl", "8f", 0.1481, 0.4414, 0.3257], ["Cl", "8f", 0.1515, 0.2178, 0.0419]], "relaxed_in": "r²SCAN+rVV10", "starting_structure": "a calculated one from the Materials Project"}, "values": {"r²SCAN_gap_without_the_coupling_eV": 2.86, "r²SCAN_gap_with_the_coupling_eV": 2.83, "valence_top_at": "Γ", "conduction_bottom_at": "Γ", "valence_spin_splitting_meV": 0, "valence_spin_splitting_coefficient_α_eV_Å": 0, "conduction_spin_splitting_meV": 0, "conduction_spin_splitting_coefficient_α_eV_Å": 0}, "ground_state": {"method": "r²SCAN+rVV10", "program": "dft", "energy_above_hull_meV_per_atom": 0, "magnetic_order": "none"}, "notes_on_the_results": {"notes": ["Without the coupling, neither edge is a threefold level that lies clear of the other bands, so no split-off energy is given."]}, "run_times": {"this_property": ["r²SCAN single point (34 atoms, 15 k-points): 19 s on 4 vCPUs (AMD EPYC).", "r²SCAN single point (34 atoms, 60 k-points): 18 s on 16 vCPUs (AMD EPYC).", "r²SCAN single point with band energies, 2 runs (34 atoms, 15 k-points): 15 s (bands at 20 k-points) and 27 s (bands at 51 k-points) on 16 vCPUs (AMD EPYC).", "r²SCAN+SOC single point with band energies (34 atoms, 15 k-points, with a search for the band edges over many further k-points): 46 s on 16 vCPUs (AMD EPYC).", "Together these used 30 vCPU-minutes."]}}